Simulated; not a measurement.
{"formula": "Ag2Mo3OSe6", "space_group": "P-62m", "property": "magnetic moments under pressure", "method": {"name": "r²SCAN, from cells of slightly less and more volume with the shape and atoms relaxed, at 0 K", "program": "dft", "known_error": "In our tests of r²SCAN on three strongly magnetic metals, the net moment's fall with pressure was within 12% of the measured one in two of them, but three times too small in YFe₂, and in 29 crystals whose d ln m/d ln V was 1 or more, another meta-GGA found no magnetic order in half, and typically differed by a factor of two in the rest."}, "notes": ["The remaining notes are on the crystal's structure and ground state.", "r²SCAN can give a metal moments that are too large, or that the real one lacks, and can choose the wrong order."], "caution": "Some of these results are doubtful; see the notes after them.", "structure": {"cell": {"a": 5.744, "c": 8.211}, "sites": [["Ag", "2c", "1/3", "2/3", 0], ["Mo", "3g", 0.3039, 0, 0.5], ["O", "1a", 0, 0, 0], ["Se", "2e", 0, 0, 0.2783], ["Se", "4h", "1/3", "2/3", 0.3074]], "relaxed_in": "r²SCAN", "starting_structure": "a calculated one, made by putting other elements into a structure from the Materials Project or the Crystallography Open Database and relaxing it with the learned potential PET-OMat"}, "values": {"log_moment_slope_with_log_volume": null, "hydrostatic_bulk_modulus_GPa": null}, "ground_state": {"method": "r²SCAN", "program": "dft", "energy_above_hull_meV_per_atom": 470, "magnetic_order": "antiferromagnetic", "kind_of_order_is_decided_in_this_method": false}, "notes_on_the_results": {"notes": ["Under pressure the cell's shape doesn't follow smoothly, so the numbers that follow may be far off, and don't count as results. With 2% less and more volume (steps of 0.02 in ln V), and the shape and atoms relaxed, in the same magnetic order, the pressure changes by −2.50 and −2.08 GPa, which is a bulk modulus of −10.3 GPa. Each 1% of volume changes a by 0.11% and c by 0.79%. The moments are too weak for a slope, at 0.000 μB per atom. From the squeezed cell to the stretched one, the integral of the spin density's size is 0.000, 0.000 and 0.000 μB per atom.", "Its elastic constants didn't settle whether the structure is mechanically stable, and these results are for it with its symmetry kept.", "The remaining notes are on the crystal's structure and ground state.", "The magnetic order is undecided, since the lowest states are too close to rank with confidence."]}, "run_times": {"this_property": ["r²SCAN relaxation in a fixed cell, 16 runs (24 atoms, 200 k-points, spin-polarised): from 4.8 min (7 steps) to 13 min (13 steps) on 16 vCPUs (AMD EPYC), summing to 2.4 h."]}}